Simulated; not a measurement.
{"fragment": "BO", "formula": "BO", "face": "Mo₃Si(110)", "about": "Part of a survey of atoms and small clusters of C, B, Si and P, some with N or O, which a precursor or co-reactant might leave in the thermal atomic layer deposition of Mo3Si on itself. The slab was cut from the crystal at rev-vdW-DF2's lattice (a = 4.891 Å), and is 6.7 Å thick, with its lowest 44% of atoms held and Si outermost. In rev-vdW-DF2 it had the lowest surface energy of 15 endings of 5 low-index faces that aren't polar, each in its smallest cell, at chemical potentials midway between those of the film's equilibria with its two neighbouring solids. In rev-vdW-DF2's tests of this slab with Cl, CO and an adatom, a finer k-mesh than the energies' moved an energy of adsorption by up to 0.008 eV (0.5%), a wider cell (where the site was the same) by 0.005 eV (0.3%), and more held layers by 0.05 eV (3.1%), where the percentages are of those energies' mean size.", "method": "Plane-wave PAW DFT. rev-vdW-DF2 made the structures and vibrations, from starts that learned potentials proposed, and r²SCAN+rVV10, optB88-vdW and RPBE are single points on those structures. optB88-vdW is close kin to rev-vdW-DF2, so their agreement shows little, and RPBE has no dispersion, so it binds large fragments too weakly. A star marks what is adsorbed. Each fragment is alone in its cell on a clean face, where a film that grows is crowded and rough. Energies are electronic, with no zero-point energy unless they say so. The slab is Mo48Si24, with its lowest 32 atoms held, in a cell of 1.35 nm² by 22.5 Å, with a dipole correction. Its k-mesh is 2×2 shifted for structures and 3×3 shifted for energies, which are extrapolated from a Gaussian smearing of 0.2 eV. Each energy had a search for lower electronic states. rev-vdW-DF2's also tested for a magnet, and the other methods have spin only where it found one. Free molecules and solids were relaxed in rev-vdW-DF2 too, in cells and meshes of their own, and each method has one cutoff for them and the slab. Atoms count as bonded within 1.22 times the sum of their covalent radii plus 0.1 Å, and hollows of different stacking aren't told apart. Wavenumbers are with the slab held still, so by the reduced mass the stretch of a bond to one of its atoms is too low, by up to about half where that atom is much the lighter.", "search": "The learned potential PET-MAD relaxed 40 starts, which were made by docking it at random sites. It then tried 16 changes to the lowest. Another learned potential relaxed 48 more starts. DFT relaxed 5 of the proposed structures.", "known_errors": ["Against 9 binding energies of H, O and small molecules on Ru, Rh and Ir, derived from measurements, the mean absolute error was 0.33 eV (29% of the mean size) in rev-vdW-DF2, 0.49 (43%) in r²SCAN+rVV10, 0.33 (29%) in optB88-vdW and 0.29 (25%) in RPBE. In rev-vdW-DF2, all of them were too strong. RPBE's error is mostly that of NH₃ and two alkanes, which it binds too weakly or not at all. In rev-vdW-DF2, 7 differences between them of over 0.2 eV (0.61 on average) were 25% off, and 100% had the right sign. So rev-vdW-DF2 missed our pass mark (0.2 eV and 25%, with differences under 50% off and 85% right in sign). Trends between faces are barely tested. No measured case had a halogen, a precursor or a large ligand, or was on Mo or a compound.", "No measured case had B, Si, P, a bare cluster or a C–C scission, and the error in an energy of formation grows with each atom.", "A random 75 early fragments were searched again, about three times as hard and from another seed. In rev-vdW-DF2 that found a state over 0.1 eV lower (3% of a mean formation energy) in 6 of them, by at most 0.8 eV. The larger ones among them had had about 50 to 65 starts on PET-MAD, where later ones have 112."], "formation_energy_eV": {"reaction": "BH3(g) + H2O(g) → BO* + 2.5 H2(g)", "rev-vdW-DF2": -1.91, "r²SCAN+rVV10": -1.86, "optB88-vdW": -1.84, "RPBE": -1.39, "range": "0.52 eV, 30% of their mean size (0.07 eV without RPBE)", "signs": "agree"}, "in_rev-vdW-DF2": {"bonded": "B to 3 Mo and 1 Si; O to 1 Si", "bonds_to_the_slab_Å": {"B1–Mo(s)": [2.14, 2.54, 2.54], "B1–Si(s)": [2.35], "O2–Si(s)": [1.79]}, "own_bonds_Å": {"B1–O2": 1.35}, "bader_charge_e": -1.03, "bader_charges_e": {"B1": 0.58, "O2": -1.61}, "work_function_eV": {"clean": 4.7, "with_it": 4.89}, "d_band_centre_of_the_bonded_atoms_when_clean_eV": -0.36, "largest_move_of_a_slab_atom_Å": 0.15, "poses_and_their_eV_above_it_on_the_structures_mesh": [["B to 3 Mo and 1 Si; O to 1 Si", 0.0], ["B to 2 Mo and 2 Si; O to 1 Mo", 0.19], ["B to 1 Mo", 0.4], ["B to 3 Mo and 1 Si; O to 1 Mo", 0.4]], "structure_Å": "B1 0.00 0.00 0.56; O2 -0.61 -0.86 1.40; Mo(s) 0.66 -1.20 -1.58; Mo(s) -1.35 0.23 -1.58; Mo(s) 1.07 1.51 -0.52; Si(s) -1.34 -1.89 0.14"}, "run_times": ["a search for a fragment's poses with the learned potential PET-MAD (74 atoms): 153 s on 16 vCPUs (Intel Xeon).", "relaxations with a learned potential, and not DFT (74 atoms): 5 s on one shared H100.", "rev-vdW-DF2 relaxation of a slab, 6 runs (72 to 74 atoms): 31 to 232 s each on 16 vCPUs (AMD EPYC, Intel Xeon).", "rev-vdW-DF2 single point on a slab, with a search for lower electronic states, 3 runs (72 to 74 atoms): 19 to 331 s each on 16 vCPUs (AMD EPYC).", "r²SCAN+rVV10 single point on a slab, with a search for lower electronic states, 2 runs (72 to 74 atoms): 95 to 214 s each on 16 vCPUs (AMD EPYC, Intel Xeon).", "optB88-vdW single point on a slab, with a search for lower electronic states, 2 runs (72 to 74 atoms): 30 to 54 s each on 16 vCPUs (AMD EPYC).", "RPBE single point on a slab, with a search for lower electronic states, 2 runs (72 to 74 atoms): 39 to 79 s each on 16 vCPUs (AMD EPYC, Intel Xeon).", "rev-vdW-DF2 force constants of an adsorbate by finite differences in the DFT code (74 atoms): 424 s on 16 vCPUs (Intel Xeon)."]}